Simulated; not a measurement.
{"material": "amorphous SiO₂/largely crystalline HfO₂ with an oxide layer of 75% Ti and 25% Eu", "family": "dipole layers between amorphous silica and largely crystalline hafnia", "design": {"dopant": "Eu", "codopant": "Ti", "share": 75}, "added_cations_1e14_per_cm2": {"Eu": 1.81, "Ti": 5.44}, "method": "Learned potentials made this structure. NEP89 quenched the two films, and PET-MAD relaxed them, and then, with every mass set to 25 u, melted the middle of the stack at 5000 K, held it at 3200 K for 4.5 ps, cooled it to 1400 K in 9 ps and then to 100 K, and relaxed it. r²SCAN in VASP at 420 eV (PAW, Γ point, dipole correction) then relaxed it for up to 12 steps, towards 0.12 eV/Å. Atoms tagged 0 stayed where the potentials put them, and those tagged 2 moved as one body. A threshold shift is the vacuum step of a blank, which is the same stack with a layer of HfO₂, less this stack's. The learned potential is poor for open 4f shells, so it melted Y in place of Eu, and only the DFT relaxation tells the two apart. There Eu is trivalent, with its 4f electrons held in the core, so their levels are left out of the gap. Our DFT code has no PAW file of Eu, Gd or Yb with 4f in the core, so VASP calculated these cells. The undoped ones are our DFT code's.", "check_against_measurements": "This method missed its check: for six elements, differences between mean shifts were 0.32 V off, where 0.25 was allowed and predicting no change gives 0.44. That supports a large change's direction, and not its size. The other quantities are unchecked. No measured shift was compared for Eu. Measured with Ti alone, in other stacks: about +0.25 V for 1 nm of its oxide (Maeng et al., Applied Physics Letters 96, 082905, 2010).", "limits": "There is no silicon channel, gate metal or fixed charge, and the layer was put at the interface by hand. The potentials have no explicit long-range electrostatics. PET-MAD's energies favour large dipoles more than r²SCAN's do, so it probably exaggerates differences between layers. The slab's free faces can set its gap. The melt's height is fixed by an assumed volume for each oxide, which the added thickness mostly repeats.", "note": "This is one small glass. Its step scatters from glass to glass by 0.6 to 1.2 V, depending on the layer, so only the mean of many is a prediction. A state's shares are of its weight inside VASP's PAW spheres, and another division would give other shares.", "zero_of_the_shifts": "The blank only adds HfO₂ to HfO₂, which should shift nothing, yet its vacuum step lies 0.26 ± 0.05 V from that of the stack with no layer, for an unknown cause. So the zero of these shifts is unsure by about that much, and those from the blank were mostly more negative than the measured ones. This layer's mean shift is negative from the blank and positive from the stack with no layer, so the calculation doesn't show which way it moves a threshold.", "threshold_shift_of_all_cells_V": {"mean": -0.197, "standard_error": 0.057, "cells": 125, "mean_from_the_stack_with_no_layer": 0.061}, "r2SCAN": {"vacuum_step_hafnia_less_silica_eV": -2.157, "slab_gap_eV": 2.943, "highest_filled_state_shares": {"Si": 0.01, "O": 0.95, "Hf": 0.0, "Ti": 0.0, "Eu": 0.04}, "lowest_empty_state_shares": {"Si": 0.0, "O": 0.08, "Hf": 0.05, "Ti": 0.86, "Eu": 0.0}, "threshold_shift_V": 0.362, "largest_force_left_eV_per_angstrom": 0.123, "dopants": {"Eu": {"effective_coordination_number": 5.48, "oxygen_bond_angstrom": 2.307, "share_of_its_oxygens_on_Si": 0.25, "share_of_its_oxygens_on_Hf": 0.75}, "Ti": {"effective_coordination_number": 4.53, "oxygen_bond_angstrom": 1.885, "share_of_its_oxygens_on_Si": 0.24, "share_of_its_oxygens_on_Hf": 0.68}}, "Si_O_Si_bridges": 44, "oxygens_on_one_Si": 8, "O_O_bonds": 0}, "structure_from_the_learned_potentials": {"cell_angstrom": [10.5, 10.5, 29.0], "elements": "Si O O Si O O Si O O O O O O O O O O O Si Si O Si O O O O Si Si O O Si O O Si Si O Si O Si Si O O O O Si Si O O O O O O O Si Si O O O Si Si Si O O Si O O O Si O O O Si O O O O Hf O O O O Hf O O O O Hf O O O O O O Hf O Hf O O Hf O O O O Hf Hf Hf Hf Hf O Hf Hf Hf Hf O Hf Hf Hf O Hf O O O O Hf O Hf O O O O O O O O O O Hf O O Hf O Hf O O Ti O O Eu O O O O O O Ti O Eu Ti Ti O O O Ti O Ti O O", "tags": "00100110100011011001000010011011101100100111100001101101110010010111010111121121111211222212122221221222112121112122112211122111221212221122211211111111111111111111111", "positions_angstrom": [[9.808, 4.388, 6.142], [6.827, 3.411, 7.936], [9.656, 6.803, 12.073], [0.954, 9.727, 6.59], [6.502, 7.398, 5.594], [3.089, 7.524, 11.978], [2.896, 4.429, 9.132], [2.878, 5.903, 8.498], [8.755, 7.899, 9.813], [0.759, 0.532, 5.604], [5.803, 4.938, 6.146], [9.678, 7.114, 7.598], [4.247, 7.586, 14.509], [4.582, 0.41, 11.502], [9.866, 4.404, 7.757], [3.175, 8.375, 9.433], [9.478, 1.482, 12.258], [4.779, 7.23, 7.431], [6.358, 0.833, 6.578], [8.815, 0.328, 11.303], [8.28, 4.0, 5.748], [10.03, 7.358, 6.035], [0.396, 3.266, 5.65], [7.738, 0.859, 7.477], [4.948, 6.6, 9.978], [0.888, 8.255, 5.909], [6.811, 3.658, 6.34], [9.831, 8.038, 11.028], [2.193, 9.941, 11.277], [4.859, 0.7, 7.294], [0.012, 4.066, 9.182], [8.54, 4.4, 12.589], [5.974, 1.851, 9.895], [3.263, 0.778, 7.728], [5.805, 3.293, 9.195], [2.606, 4.379, 10.748], [3.914, 7.117, 8.774], [10.159, 9.804, 7.612], [5.943, 1.298, 11.446], [6.037, 6.415, 6.789], [4.265, 3.652, 8.755], [0.852, 3.871, 12.747], [6.183, 4.313, 10.341], [1.513, 3.917, 8.521], [2.981, 7.155, 13.561], [0.844, 1.93, 6.455], [7.196, 6.24, 7.948], [6.655, 10.052, 5.597], [10.175, 5.834, 5.468], [2.422, 1.964, 11.691], [9.597, 5.091, 10.117], [2.39, 1.992, 7.018], [0.843, 7.908, 10.485], [3.11, 0.712, 10.928], [7.415, 8.677, 5.991], [9.52, 9.443, 11.746], [0.309, 2.966, 10.386], [3.148, 0.97, 9.325], [9.21, 0.554, 8.124], [8.287, 7.394, 8.366], [1.564, 3.298, 11.402], [6.299, 2.237, 5.733], [8.869, 8.301, 5.347], [2.336, 8.401, 10.842], [10.222, 1.77, 7.654], [5.36, 5.487, 12.533], [7.228, 0.299, 11.58], [5.846, 5.739, 11.033], [7.6, 8.695, 7.633], [9.09, 0.569, 9.724], [2.43, 9.941, 7.258], [8.787, 5.571, 11.462], [6.186, 0.286, 19.958], [3.011, 0.978, 15.648], [5.915, 2.766, 15.877], [6.201, 9.058, 23.642], [7.792, 1.488, 16.084], [2.342, 3.683, 16.066], [2.703, 9.06, 23.644], [9.609, 2.809, 19.693], [1.21, 5.345, 18.104], [9.737, 9.673, 17.805], [4.404, 0.074, 17.978], [4.448, 6.655, 21.639], [4.207, 2.627, 17.715], [6.129, 5.502, 20.045], [4.446, 2.657, 23.216], [9.699, 6.619, 23.601], [0.95, 9.38, 21.831], [2.7, 3.806, 23.653], [9.748, 0.836, 16.283], [6.197, 1.364, 23.587], [0.268, 2.831, 14.797], [2.7, 10.495, 22.11], [0.942, 1.409, 21.631], [6.202, 10.495, 22.114], [4.446, 1.404, 21.63], [6.572, 8.132, 16.323], [9.701, 10.499, 22.117], [9.701, 9.062, 23.648], [9.69, 5.838, 19.865], [4.451, 9.378, 21.825], [7.95, 1.408, 21.634], [4.451, 7.911, 23.22], [0.904, 1.556, 19.537], [7.895, 1.662, 19.498], [0.947, 2.657, 23.221], [6.07, 4.086, 17.522], [6.194, 3.806, 23.643], [1.114, 6.731, 19.578], [7.748, 6.716, 19.512], [1.192, 1.74, 16.209], [7.952, 7.911, 23.221], [4.468, 7.93, 17.679], [6.198, 5.246, 22.12], [2.698, 5.246, 22.126], [4.484, 6.664, 19.484], [9.942, 8.588, 16.135], [0.95, 7.913, 23.226], [9.698, 1.366, 23.591], [6.084, 7.989, 19.573], [2.671, 0.25, 19.961], [0.913, 2.815, 17.875], [9.7, 5.249, 22.127], [7.953, 6.657, 21.638], [2.666, 9.239, 18.241], [2.861, 7.935, 19.729], [7.86, 0.29, 17.931], [7.95, 4.131, 21.833], [7.954, 9.38, 21.828], [2.762, 5.419, 20.007], [2.7, 6.618, 23.597], [9.749, 0.259, 19.832], [2.696, 1.364, 23.581], [0.949, 4.132, 21.838], [6.203, 6.615, 23.591], [6.326, 9.27, 17.983], [1.62, 7.947, 14.03], [4.445, 4.128, 21.828], [7.948, 2.66, 23.22], [9.697, 3.808, 23.653], [4.463, 1.528, 19.523], [2.681, 2.832, 19.651], [0.946, 6.66, 21.643], [4.607, 1.336, 16.376], [8.27, 8.373, 18.469], [5.918, 2.386, 12.608], [9.673, 4.325, 18.112], [7.989, 2.862, 17.51], [6.167, 2.779, 19.308], [7.377, 6.287, 11.137], [4.304, 5.158, 18.023], [0.574, 8.46, 18.803], [2.09, 8.067, 16.726], [1.478, 4.488, 14.674], [5.855, 5.397, 15.832], [6.331, 4.047, 13.811], [5.17, 7.117, 16.011], [2.666, 4.112, 18.28], [7.672, 5.381, 17.995], [8.184, 2.639, 14.462], [1.219, 0.268, 17.821], [0.798, 7.568, 15.599], [0.393, 5.7, 15.46], [9.567, 2.928, 13.288], [6.12, 0.268, 16.096], [2.719, 5.572, 13.885]]}, "structure_after_r2SCAN": {"cell_angstrom": [10.5, 10.5, 29.0], "elements": "Si O O Si O O Si O O O O O O O O O O O Si Si O Si O O O O Si Si O O Si O O Si Si O Si O Si Si O O O O Si Si O O O O O O O Si Si O O O Si Si Si O O Si O O O Si O O O Si O O O O Hf O O O O Hf O O O O Hf O O O O O O Hf O Hf O O Hf O O O O Hf Hf Hf Hf Hf O Hf Hf Hf Hf O Hf Hf Hf O Hf O O O O Hf O Hf O O O O O O O O O O Hf O O Hf O Hf O O Ti O O Eu O O O O O O Ti O Eu Ti Ti O O O Ti O Ti O O", "tags": "00100110100011011001000010011011101100100111100001101101110010010111010111121121111211222212122221221222112121112122112211122111221212221122211211111111111111111111111", "positions_angstrom": [[9.808, 4.388, 6.142], [6.827, 3.411, 7.936], [9.644, 6.774, 12.066], [0.954, 9.727, 6.59], [6.502, 7.398, 5.594], [3.002, 7.473, 11.851], [2.894, 4.425, 9.126], [2.878, 5.903, 8.498], [8.705, 7.874, 9.829], [0.759, 0.532, 5.604], [5.803, 4.938, 6.146], [9.678, 7.114, 7.598], [4.077, 7.687, 14.353], [4.554, 0.275, 11.412], [9.866, 4.404, 7.757], [3.146, 8.384, 9.375], [9.482, 1.438, 12.224], [4.779, 7.23, 7.431], [6.358, 0.833, 6.578], [8.791, 0.288, 11.288], [8.28, 4.0, 5.748], [10.03, 7.358, 6.035], [0.396, 3.266, 5.65], [7.738, 0.859, 7.477], [4.954, 6.621, 9.956], [0.888, 8.255, 5.909], [6.811, 3.658, 6.34], [9.799, 8.014, 11.021], [2.11, 9.921, 11.221], [4.859, 0.7, 7.294], [0.012, 4.051, 9.171], [8.505, 4.377, 12.55], [5.96, 1.828, 9.866], [3.263, 0.778, 7.728], [5.802, 3.284, 9.191], [2.594, 4.348, 10.745], [3.914, 7.117, 8.774], [10.159, 9.804, 7.612], [5.884, 1.215, 11.388], [6.037, 6.415, 6.789], [4.265, 3.652, 8.755], [0.842, 3.774, 12.74], [6.172, 4.308, 10.348], [1.513, 3.912, 8.516], [2.821, 7.195, 13.436], [0.844, 1.93, 6.455], [7.196, 6.24, 7.948], [6.655, 10.052, 5.597], [10.175, 5.834, 5.468], [2.432, 1.922, 11.692], [9.585, 5.061, 10.115], [2.39, 1.992, 7.018], [0.776, 7.89, 10.398], [3.075, 0.662, 10.9], [7.415, 8.677, 5.991], [9.487, 9.409, 11.757], [0.306, 2.934, 10.363], [3.122, 0.982, 9.317], [9.21, 0.554, 8.124], [8.287, 7.394, 8.366], [1.564, 3.244, 11.377], [6.299, 2.237, 5.733], [8.869, 8.301, 5.347], [2.262, 8.394, 10.746], [10.222, 1.77, 7.654], [5.243, 5.521, 12.482], [7.205, 0.276, 11.578], [5.812, 5.749, 11.012], [7.6, 8.695, 7.633], [9.076, 0.543, 9.722], [2.43, 9.941, 7.258], [8.763, 5.558, 11.437], [5.97, 0.079, 19.696], [2.76, 0.851, 15.404], [5.725, 2.627, 15.686], [5.981, 8.883, 23.376], [7.565, 1.312, 15.861], [2.275, 3.643, 15.958], [2.483, 8.886, 23.378], [9.415, 2.623, 19.399], [1.036, 5.198, 17.857], [9.513, 9.487, 17.597], [4.188, -0.133, 17.733], [4.228, 6.48, 21.373], [4.026, 2.409, 17.497], [5.923, 5.32, 19.796], [4.226, 2.482, 22.95], [9.479, 6.444, 23.334], [0.73, 9.205, 21.564], [2.48, 3.631, 23.387], [9.536, 0.675, 16.059], [5.977, 1.19, 23.32], [0.069, 2.854, 14.815], [2.48, 10.32, 21.844], [0.722, 1.235, 21.364], [5.982, 10.321, 21.847], [4.226, 1.23, 21.364], [6.426, 8.026, 16.163], [9.481, 10.324, 21.85], [9.481, 8.888, 23.382], [9.475, 5.667, 19.592], [4.231, 9.203, 21.558], [7.73, 1.234, 21.368], [4.231, 7.736, 22.954], [0.695, 1.39, 19.293], [7.7, 1.497, 19.241], [0.727, 2.482, 22.954], [5.861, 3.904, 17.344], [5.974, 3.631, 23.377], [0.9, 6.554, 19.329], [7.54, 6.53, 19.266], [0.944, 1.519, 16.003], [7.732, 7.737, 22.955], [4.256, 7.714, 17.447], [5.978, 5.071, 21.853], [2.478, 5.072, 21.86], [4.26, 6.467, 19.247], [9.682, 8.44, 15.916], [0.73, 7.739, 22.959], [9.478, 1.192, 23.325], [5.866, 7.782, 19.334], [2.456, 0.052, 19.715], [0.75, 2.62, 17.627], [9.48, 5.074, 21.861], [7.733, 6.483, 21.372], [2.445, 9.069, 18.01], [2.643, 7.74, 19.457], [7.644, 0.112, 17.685], [7.73, 3.957, 21.567], [7.734, 9.205, 21.562], [2.533, 5.251, 19.783], [2.48, 6.444, 23.33], [9.526, 0.088, 19.591], [2.476, 1.189, 23.315], [0.729, 3.958, 21.572], [5.983, 6.441, 23.325], [6.118, 9.111, 17.823], [1.418, 7.979, 13.799], [4.225, 3.954, 21.562], [7.728, 2.485, 22.954], [9.477, 3.634, 23.386], [4.243, 1.332, 19.271], [2.474, 2.62, 19.413], [0.726, 6.485, 21.376], [4.396, 1.173, 16.111], [8.069, 8.217, 18.304], [5.75, 2.303, 12.537], [9.484, 4.173, 17.74], [7.744, 2.663, 17.309], [5.952, 2.578, 19.107], [7.346, 6.274, 11.168], [4.112, 4.921, 17.867], [0.36, 8.286, 18.563], [1.869, 7.957, 16.472], [1.381, 4.451, 14.595], [5.613, 5.279, 15.7], [6.223, 4.009, 13.714], [5.007, 7.036, 15.797], [2.466, 3.924, 18.009], [7.439, 5.219, 17.741], [8.051, 2.536, 14.334], [0.989, 0.089, 17.603], [0.568, 7.477, 15.339], [0.17, 5.61, 15.311], [9.482, 2.902, 13.24], [5.905, 0.124, 15.829], [2.569, 5.633, 13.862]]}, "run_times": ["melt and quench of 2 cells with the learned potential PET-MAD, 64 runs (167 atoms): 2,162 to 5,588 s each on 4 vCPUs (AMD EPYC, Intel Xeon).", "r²SCAN relaxation in VASP, 128 runs (167 atoms): 905 to 18,581 s each on 16 vCPUs (AMD EPYC, Intel Xeon).", "HSE06 single point in VASP, 4 runs (167 atoms): 1,545 to 2,309 s each on 16 vCPUs (AMD EPYC)."]}